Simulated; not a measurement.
{"property": "capture of carriers at a defect's level", "host": "α-Al₂O₃", "formula": "Al2O3", "space_group": "R-3c", "defect": "an interstitial Ru", "symbol": "Ru_i", "level": "(0/-1)", "series": ["Capture at the levels of Ru_i in α-Al₂O₃", "Capture at the (0/-1) level of Ru_i in α-Al₂O₃, alone and with a neighbouring defect", "Capture at the (0/-1) level of interstitials in α-Al₂O₃", "Capture at the (0/-1) level of interstitial Ru, in several hosts"], "method": "Every value is calculated by DFT, and not measured, in our plane-wave PAW DFT code. Each is under its method's name: the screened hybrid HSE06; DD-r²SCAN, which is r²SCAN with a share of 1/ε∞ = 0.322 of unscreened exact exchange; the middle-range hybrid HISS; or plain r²SCAN, whose gap is too narrow. The cell has 190 sites, on r²SCAN's lattice, with one mean-value k-point and smooth cutoffs centred on 510 eV (HSE06 and HISS) and 540 eV (DD-r²SCAN and r²SCAN). Each charge's start came from a search of many sites, shapes and spins in r²SCAN and HSE06. HSE06 relaxed those starts. To find two states that a downhill path joins, one charge's structure is then given the other charge and relaxed. Each method relaxed both states at those spins, and followed each along the line through the minima, with closed shells kept unpolarised. Lower electronic states were searched for at both minima's structures, and not at the other points. The points take a looser SCF tolerance than the default, which moved a test's energy by under 0.2 meV. Where the carrier leaves its orbital on the defect, the difference of the two curves is extended as a straight line. Levels have Kumagai and Oba's correction (Phys. Rev. B 89, 195205), and count from that method's own band edges. The ions beyond the cell are added, as a second vibration that a point charge displaces, to the relaxation energies, Huang–Rhys factors, light, barriers and cross-sections. Cross-sections follow Alkauskas, Yan and Van de Walle (Phys. Rev. B 90, 075202), on each method's anharmonic curves. All take HSE06's electron–phonon coupling with the bands within 26 meV of the edge, uncorrected for the cell's charge, and a point charge's Sommerfeld factor at HSE06's harmonic mean mass. That analysis is by our own code. There is no spin–orbit coupling, dispersion term, vibrational entropy or narrowing of the gap by vibrations.", "lab_check": {"result": "This kind missed most of the marks that were set before it was compared with measurements. Only its levels passed. The figures are HSE06's, mostly for Si, Ge and GaN, and no gate oxide or silicon nitride was checked.", "levels": "Passed in HSE06 and DD-r²SCAN, and missed in the other two. 55 of 57 were found, and missed by 0.13 eV on average (10% of the gap), and by up to 0.67. DD-r²SCAN's missed by 0.13, HISS's by 0.18 and r²SCAN's by 0.28. Differences within a host missed by 0.14 eV, which is 90% of their mean size, though those over 0.2 eV had the right sign in 93% of pairs. The only three in oxides (Ga₂O₃ and ZnO) were all about 0.4 eV too shallow (34 to 71% of their depth). HSE06's gaps of GaN and AlN are 8% too narrow, and the other hybrids' 5 to 16% too wide. Oxides' gaps may be further off.", "relaxation_energies": "Missed. 20 were too large by 0.17 eV on average (53% of the measured mean), as an offset and not a factor, and the other hybrids' were larger still. In GaN about 0.07 eV of that comes from how the measured ones are defined. Changes within a host were good to 28%, and those over 0.1 eV had the right sign in 96% of pairs. Ten phonon energies were 37% too low, largely as they leave out the ions beyond the cell.", "light": "Missed. All 16 energies were too low, by 0.45 eV on average (17%; DD-r²SCAN's missed by 12% and HISS's by 11%) and by up to 1.3 in ZnO, though changes over 0.2 eV within a host all had the right sign. Ten widths in GaN were within 11% on average, but their order was unreliable.", "cross_sections": "Missed badly. 30 of 44 got a value. The 16 that release under three times their relaxation energy were off by a median factor of 10, and by up to 10⁵. The other 14 were off by a median factor of about 6,000, and by up to 10¹⁰ or more, nearly all too low, as were all 7 at attractive centres.", "barriers": "Missed. The cross-sections' own had a value for only 11, which missed by 0.02 eV on average, or as much as their size. Of the 16 classical barriers on the curves, 8 were under 0.1 eV, and the rest were 0.12 to 2.3 eV. So a high barrier or a small cross-section here doesn't show that the real capture is slow."}, "known_error": "A random sample, of 69 levels of 25 defects, was repeated in HSE06 in a cell about twice as large, at one k-point. In gaps over 2 eV the levels moved by 0.3% of the gap on average, the relaxation energies by 1.5% of their mean and the barriers by 5% of theirs. In narrower gaps those were 1.3%, 7% and 27%, the last mostly in a few cases. Cross-sections typically moved under twofold, but at worst by over 10⁵ (in Ge). By the later, fuller set of those repeats, about one in nine distances between the minima, and one in seven Huang–Rhys factors, moved by 10% or more. Searching 26 crossings in all coordinates changed their barriers by about 20% of their mean, and lowered 5 by over 0.1 eV. In a small cell, VASP's HSE06 repeated 172 sums of the two relaxation energies to 0.3% of their mean in the wider gaps, and to 0.5% in the narrower. In one more it ended in another electronic state, and was 55% higher. A barrier that rests on an extended curve is rough. Searching 47 defects again, with three times the random moves, found a state that was over 0.1 eV lower at 5 of their 154 stable charges (3%), all in oxides.", "definitions": "Q is the mass-weighted distance along the straight line from the higher charge's minimum (x = 0) to the lower's (x = 1). A charge's relaxation energy is its energy at the other's structure above its own minimum. Its phonon energy is from the cell's curvature along Q about that minimum, and its Huang–Rhys factor counts the phonons in its relaxation. A barrier on the curves is the least classical energy at which the two states meet, with the carrier at its band's edge. Tunnelling or a crossing off the line can make a real activation energy far lower, and a repulsive centre's field adds to it. Marcus's is (released − λ)²/4λ, for the mean relaxation energy λ, where the two are within twofold. A capture is inverted if it releases more than the final charge's relaxation energy. Light's energies are vertical ones, between the level and that band's edge. They're given where they lie in the gap and both charges keep the carrier on the defect, and don't show that it glows. A width is at half height, for a Gaussian. It takes one vibration along the line for all those in the cell, and so is narrower than they would give wherever soft and stiff ones both take part. A cross-section is for direct capture by many phonons alone, into one final structure, and is the coefficient over √(3kT/m), with the density-of-states mass. It leaves out capture through excited or hydrogen-like states, other vibrations, Auger capture and light, so a real one can be far larger. The carrier is taken to be in its band, though many oxides trap holes by themselves. A host's atom between the sites, with an empty site beside it, has sometimes just swung aside by about 1 Å, with its bonds whole. A small v is a vacancy.", "notes_with_values_in_HSE06_unless_they_name_another_method": ["Some of these results are doubtful; see the notes after them."], "band_gap_eV": {"HSE06": 8.11, "DD-r²SCAN": 10.15, "HISS": 9.45, "r²SCAN": 7.15}, "level_above_valence_band_eV": {"HSE06": 6.68, "DD-r²SCAN": 8.04, "HISS": 7.61, "r²SCAN": 5.83}, "distance_between_the_minima_u½Å": {"HSE06": 11.08, "DD-r²SCAN": 11.5, "HISS": 11.33, "r²SCAN": 11.19}, "longest_move_of_an_atom_Å": {"HSE06": 0.95, "DD-r²SCAN": 0.98, "HISS": 0.97, "r²SCAN": 0.96}, "part_of_each_relaxation_energy_from_ions_beyond_the_cell_eV": 0.39, "states": [{"charge": 0, "net_spin_μB": 2, "structure_in_HSE06": "One Ru lies between the sites, with 6 Al at 2.20 to 2.81 Å and 6 O at 2.22 Å. Only an atom's twelve nearest neighbours are counted, and others may be as near as the last.", "relaxation_energy_eV": {"HSE06": 2.4, "DD-r²SCAN": 2.64, "HISS": 2.6, "r²SCAN": 2.33}, "phonon_energy_meV": {"HSE06": 25, "DD-r²SCAN": 27, "HISS": 26, "r²SCAN": 24}, "Huang_Rhys_factor": {"HSE06": 84.0, "DD-r²SCAN": 86.0, "HISS": 87.0, "r²SCAN": 83.0}}, {"charge": -1, "net_spin_μB": 1, "structure_in_HSE06": "One Ru lies between the sites, with 4 O at 2.01 to 2.52 Å and 4 Al at 2.19 to 2.49 Å. Of the host's other atoms, these have drawn apart: Al–O from 1.97 to 2.93 Å.", "relaxation_is_a_rough_one_from_an_extended_curve_in": "HSE06, DD-r²SCAN, HISS and r²SCAN", "relaxation_energy_eV": {"HSE06": 3.37, "DD-r²SCAN": 3.37, "HISS": 3.4, "r²SCAN": 3.27}, "phonon_energy_meV": {"HSE06": 28, "DD-r²SCAN": 29, "HISS": 29, "r²SCAN": 28}, "Huang_Rhys_factor": {"HSE06": 110.0, "DD-r²SCAN": 110.0, "HISS": 110.0, "r²SCAN": 110.0}}], "electron_capture": {"reaction": "Ru_i(0) + e⁻ → Ru_i(-1)", "centre": "neutral", "energy_released_eV": {"HSE06": 1.44, "DD-r²SCAN": 2.1, "HISS": 1.84, "r²SCAN": 1.32}, "barrier_rests_on_an_extended_curve_in": "HSE06, DD-r²SCAN and r²SCAN", "Marcus's_barrier_eV": {"HSE06": 0.18, "DD-r²SCAN": 0.07, "HISS": 0.11, "r²SCAN": 0.2}, "absorbed_light_that_frees_the_carrier_eV": {"HSE06": 3.83, "DD-r²SCAN": 4.74, "HISS": 4.43, "r²SCAN": 3.66}, "direct_multiphonon_cross_section_at_300_K_cm²": {"HSE06": 5.3e-24, "DD-r²SCAN": 9.4e-20, "HISS": 4e-22, "r²SCAN": "under 1e-24"}, "its_range_among_the_hybrids_in_decades": 4.2, "in_HSE06": {"coupling_eV_per_u½Å": 0.045, "coupling_taken_at": "Ru_i(-1)", "Sommerfeld_factor_at_300_K": 1.0, "coefficient_at_300_K_cm³_per_s": 9.9e-17, "cross_section_cm²": {"150 K": "under 1e-24", "450 K": 8.4e-21}}}, "hole_capture": {"reaction": "Ru_i(-1) + h⁺ → Ru_i(0)", "centre": "attractive", "energy_released_eV": {"HSE06": 6.68, "DD-r²SCAN": 8.04, "HISS": 7.61, "r²SCAN": 5.83}, "barrier_rests_on_an_extended_curve_in": "DD-r²SCAN and HISS", "barrier_on_the_curves_eV": {"HSE06": "not found, as too few points count", "DD-r²SCAN": "over 2.5", "HISS": "over 2.5", "r²SCAN": "not found, as too few points count"}, "Marcus's_barrier_eV": {"HSE06": 1.25, "DD-r²SCAN": 2.12, "HISS": 1.77, "r²SCAN": 0.82}, "emitted_light_eV": {"HSE06": 4.28, "DD-r²SCAN": 5.41, "HISS": 5.01, "r²SCAN": 3.49}, "its_width_at_0_K_eV": {"HSE06": 0.56, "DD-r²SCAN": 0.56, "HISS": 0.56, "r²SCAN": 0.56}, "doubts_on_the_cross_section": "The coupling along the line is very weak, as it is where symmetry forbids it, so other vibrations, or a band just past the edge, may carry the capture. An attractive centre often captures much faster through its hydrogen-like states.", "direct_multiphonon_cross_section_at_300_K_cm²": {"DD-r²SCAN": "under 1e-24", "HISS": "under 1e-24"}, "in_HSE06": {"coupling_eV_per_u½Å": 0.003, "coupling_taken_at": "Ru_i(-1)", "Sommerfeld_factor_at_300_K": 15.0}}, "agreement_between_methods": {"the_level_lies": {"in the gap's upper half": "HSE06, DD-r²SCAN, HISS and r²SCAN"}, "the_lower_barrier_on_the_curves_is": {"the electron's": "DD-r²SCAN and HISS"}, "the_electron's_capture_is": {"not inverted": "HSE06, DD-r²SCAN, HISS and r²SCAN"}, "the_hole's_capture_is": {"inverted": "HSE06, DD-r²SCAN, HISS and r²SCAN"}, "range_of_λ_among_the_hybrids_as_percent_of_its_mean": 4}, "atoms_in_HSE06": {"orbital_that_takes_the_carrier": "By Löwdin's projections at x = 0.5 and one k-point, which can make like atoms differ, it has 68% on Ru1 (mostly d), 6% on Al1 (mostly p) and 5% on O1 (mostly p), and 0% on the half of the atoms that is furthest from the defect.", "bonds_and_near_distances_that_change_most_Å_from_0_to_-1": ["Al3–O6 2.011 → 2.927", "O1–Ru1 2.218 → 2.971", "Al3–Ru1 2.811 → 2.190", "Al4–Ru1 2.811 → 2.277", "Al3–O3 1.856 → 2.365", "O2–Al4 2.009 → 2.462"], "columns": "atom | place at x = 0, in Å from the defect's middle | move to x = 1, in Å | moments at x = 0 and 1, in μB | Bader charges likewise", "nearest_atoms": ["Ru1 | 0.00 0.00 0.00 | 0.61 -0.70 -0.19 | 1.54 0.69 | -0.21 -0.88", "Al1 | 0.00 0.00 2.20 | -0.06 0.09 -0.12 | 0.01 0.00 | 2.54 2.58", "Al2 | 0.00 0.00 -2.20 | -0.14 0.05 0.03 | 0.01 0.03 | 2.54 2.54", "O1 | -1.01 1.58 1.19 | 0.05 -0.13 -0.06 | 0.06 0.00 | -1.67 -1.73", "O2 | -0.86 -1.67 1.19 | -0.03 0.26 0.14 | 0.06 0.07 | -1.68 -1.65", "O3 | 1.87 0.08 1.19 | -0.26 0.21 0.11 | 0.06 0.01 | -1.68 -1.65", "O4 | -1.87 -0.09 -1.19 | 0.10 0.03 0.05 | 0.06 0.00 | -1.68 -1.72", "O5 | 0.86 1.66 -1.19 | -0.13 -0.02 0.08 | 0.06 0.03 | -1.68 -1.71", "O6 | 1.01 -1.58 -1.19 | -0.41 -0.23 -0.68 | 0.06 0.02 | -1.68 -1.58", "Al3 | 2.42 -1.41 0.23 | 0.06 -0.29 0.14 | 0.00 0.01 | 2.59 2.48", "Al4 | -0.01 -2.80 -0.24 | -0.03 -0.06 -0.23 | 0.00 0.00 | 2.59 2.51"]}, "curves_in_HSE06": {"columns": "x | Q in u½Å | the cell's energy in eV above its own minimum, of Ru_i(0) | of Ru_i(-1). Brackets mark a point that the curve leaves out, as one charge's electrons are changing their state there or before it, and a dash one that wasn't obtained.", "points": ["-0.41 | -4.57 | 2.641 | –", "-0.33 | -3.61 | 1.445 | –", "-0.24 | -2.61 | 0.650 | (2.219)", "-0.15 | -1.61 | 0.213 | (1.976)", "0.00 | 0.00 | 0.000 | (1.786)", "0.12 | 1.38 | 0.111 | (1.866)", "0.25 | 2.77 | 0.388 | (2.055)", "0.38 | 4.15 | 0.736 | 1.871", "0.50 | 5.54 | 1.039 | 1.543", "0.62 | 6.92 | 1.231 | 1.092", "0.75 | 8.31 | 1.360 | 0.586", "0.88 | 9.69 | 1.565 | 0.169", "1.00 | 11.08 | 2.000 | 0.000", "1.12 | 12.38 | 2.718 | 0.179", "1.21 | 13.43 | 3.560 | 0.617", "1.31 | 14.56 | 4.731 | 1.413", "1.42 | 15.72 | (6.232) | 2.609"]}, "repeats": {"HSE06_in_80_sites_at_one_k_point": {"note": "A relaxation energy is a rough one, from an extended curve.", "level_above_valence_band_eV": 6.74, "distance_u½Å": 10.57, "relaxation_energies_eV": [2.38, 3.26], "barriers_eV": {"electron": 0.61, "hole": "not found, as too few points count"}}}, "host_crystal": {"primitive_cell_Å": ["-4.7596 0.0000 0.0000", "2.3798 -4.1219 0.0000", "-2.3798 1.3740 4.3321"], "supercell_matrix": [[-2, -3, -1], [0, 2, -1], [3, 0, -1]], "nearest_image_Å": 12.7, "means_over_directions_in_r²SCAN": {"optical_permittivity": 3.1, "static_permittivity": 10.1, "mean_longitudinal_optical_phonon_meV": 108}, "masses_of_one_band_and_valley_in_HSE06": {"electron": {"density_of_states": 0.38, "harmonic_mean": 0.38}, "hole": {"density_of_states": 2.1, "harmonic_mean": 0.9}}}, "notes_on_the_results": {"notes_with_values_in_HSE06_unless_they_name_another_method": ["In the search for starts Ru_i(0) had another spin within 0.1 eV, so its spin is undecided.", "At the other charge's structure Ru_i(0) has a lower electronic state than the one whose values are given: by 0.10 eV in HSE06 (net spin 0 μB), 0.05 eV in DD-r²SCAN (net spin 0 μB), 0.11 eV in HISS (net spin 0 μB) and 0.06 eV in r²SCAN (net spin 0 μB).", "Ru_i(-1) is never the lowest charge (a negative U), by at least 0.12 eV: 0 and -2 are equal at 6.56 eV from the valence band's edge.", "In HSE06, DD-r²SCAN, HISS and r²SCAN an atom moves by over 0.6 Å, so one straight vibration describes the change only roughly."]}, "run_times": ["HSE06 relaxation and search for lower electronic states in our DFT code, 2 runs (191 atoms): 27 to 31 s each on one H200.", "HSE06 relaxation and search for lower electronic states in our DFT code (191 atoms): 24 s on one H100.", "HSE06 in our DFT code: both charges' relaxations, the points of both curves, and the searches for lower electronic states, 2 runs (81 to 191 atoms): 99 to 285 s each on one H200.", "HSE06 relaxation of the perfect supercell, and band edges in the primitive cell, in our DFT code, 2 runs (80 to 190 atoms): 9 to 22 s each on one H200.", "HSE06 electron–phonon couplings with the band edges in our DFT code (191 atoms): 75 s on one H200.", "DD-r²SCAN in our DFT code: both charges' relaxations, the points of both curves, and the searches for lower electronic states (191 atoms): 444 s on one H200.", "DD-r²SCAN relaxation of the perfect supercell, and band edges in the primitive cell, in our DFT code (190 atoms): 14 s on one H200.", "HISS in our DFT code: both charges' relaxations, the points of both curves, and the searches for lower electronic states (191 atoms): 360 s on one H200.", "HISS relaxation of the perfect supercell, and band edges in the primitive cell, in our DFT code (190 atoms): 28 s on one H200.", "r²SCAN in our DFT code: both charges' relaxations, the points of both curves, and the searches for lower electronic states (191 atoms): 950 s on 32 vCPUs (AMD EPYC).", "r²SCAN relaxation of the perfect supercell, and band edges in the primitive cell, in our DFT code (190 atoms): 12 s on 32 vCPUs (AMD EPYC)."]}